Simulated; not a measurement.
{"material": "amorphous SiO₂/largely crystalline HfO₂ with an oxide layer of 50% Gd and 50% Sm, at 3.6×10¹⁴ cations/cm²", "family": "thinner and thicker dipole layers between amorphous silica and largely crystalline hafnia", "design": {"dopant": "Sm", "codopant": "Gd", "share": 50, "cations": 4}, "added_cations_1e14_per_cm2": {"Gd": 1.81, "Sm": 1.81}, "method": "Learned potentials made this structure. NEP89 quenched the two films, and PET-MAD relaxed them, and then, with every mass set to 25 u, melted the middle of the stack at 5000 K, held it at 3200 K for 4.5 ps, cooled it to 1400 K in 9 ps and then to 100 K, and relaxed it. r²SCAN in VASP at 420 eV (PAW, Γ point, dipole correction) then relaxed it for up to 12 steps, towards 0.12 eV/Å. Atoms tagged 0 stayed where the potentials put them, and those tagged 2 moved as one body. A threshold shift is the vacuum step of a blank, which is the same stack with a layer of HfO₂, less this stack's. The learned potential is poor for open 4f shells, so it melted Y in place of Gd, and only the DFT relaxation tells the two apart. There Gd is trivalent, with its 4f electrons held in the core, so their levels are left out of the gap. The learned potential is poor for open 4f shells, so it melted Y in place of Sm, and only the DFT relaxation tells the two apart. There Sm is trivalent, with its 4f electrons held in the core, so their levels are left out of the gap. Our DFT code has no PAW file of Eu, Gd or Yb with 4f in the core, so VASP calculated these cells. The undoped ones are our DFT code's. The blank's layer has as many cations as this one. What HSE06 adds to the blank is taken from a blank with eight. No cell was tested for whether bonds still join the silica to the hafnia.", "check_against_measurements": "At this dose the method failed its check. With La, Al and Y, mean shifts from the blank were 0.165 V off, where predicting no shift gives 0.166, though the three came out in the measured order. From the stack with no layer, which wasn't the check's zero, they were 0.05 V off. The measured values were interpolated or scaled from other doses, and the other elements and quantities are unchecked at this one. Measured with Gd alone, in other stacks: about −0.35 V from a cap of unknown dose, though +0.11 V without the gate's silicon overlayer (Caraveo-Frescas et al., Applied Physics Letters, 2012). No measured shift was compared for Sm.", "limits": "There is no silicon channel, gate metal or fixed charge, and the layer was put at the interface by hand. The potentials have no explicit long-range electrostatics. PET-MAD's energies favour large dipoles more than r²SCAN's do, so it probably exaggerates differences between layers. The slab's free faces can set its gap. The melt's height is fixed by an assumed volume for each oxide, which the added thickness mostly repeats.", "note": "This is one small glass. Its step scatters from glass to glass by 0.6 to 1.2 V, depending on the layer, so only the mean of many is a prediction. A state's shares are of its weight inside VASP's PAW spheres, and another division would give other shares.", "caution": "Some of these results are doubtful; see the notes after them.", "zero_of_the_shifts": "The blank only adds HfO₂ to HfO₂, which should shift nothing, yet its vacuum step lies 0.21 ± 0.05 V from that of the stack with no layer, for an unknown cause. So the zero of these shifts is unsure by about that much, and those from the blank were mostly more negative than the measured ones.", "threshold_shift_of_all_cells_V": {"mean": -0.301, "standard_error": 0.076, "cells": 128, "mean_from_the_stack_with_no_layer": -0.088}, "r2SCAN": {"vacuum_step_hafnia_less_silica_eV": -1.698, "slab_gap_eV": 3.635, "highest_filled_state_shares": {"O": 0.92, "Si": 0.0, "Hf": 0.06, "Sm": 0.01, "Gd": 0.01}, "lowest_empty_state_shares": {"O": 0.15, "Si": 0.0, "Hf": 0.84, "Sm": 0.0, "Gd": 0.01}, "threshold_shift_V": 0.739, "largest_force_left_eV_per_angstrom": 0.594, "dopants": {"Gd": {"effective_coordination_number": 4.82, "oxygen_bond_angstrom": 2.265, "share_of_its_oxygens_on_Si": 0.64, "share_of_its_oxygens_on_Hf": 0.55}, "Sm": {"effective_coordination_number": 5.23, "oxygen_bond_angstrom": 2.36, "share_of_its_oxygens_on_Si": 0.58, "share_of_its_oxygens_on_Hf": 0.58}}, "Si_O_Si_bridges": 43, "oxygens_on_one_Si": 10, "O_O_bonds": 0}, "structure_from_the_learned_potentials": {"cell_angstrom": [10.5, 10.5, 28.0], "elements": "O O O Si O O Si Si O O O O O O Si O O Si Si O O O Si O O Si Si Si Si O O O Si Si O O O O O O O O O Si O Si O O O O O O Si Si Si O Si O Si O Si O O Si O Si Si O O O O O O O Hf O O O Hf O O O Hf O O O O Hf Hf Hf O Hf Hf Hf O Hf Hf O Hf O Hf Hf O O O Hf Hf O O O O O Hf O O O Hf O O O Hf Hf O Hf O Hf Hf O O O O O O O O O Hf O O O O O O O O Sm O Gd O O O Sm O Gd", "tags": "0010101110110011100001100000111101010111100011001100110001111111000011002121222112111212221121211121112122122111121222122221211111122211222212121111111111", "positions_angstrom": [[1.993, 1.491, 8.974], [4.124, 2.274, 7.577], [8.808, 9.477, 10.607], [9.264, 4.665, 6.053], [7.731, 5.64, 13.818], [5.684, 2.677, 5.546], [4.573, 9.884, 9.614], [3.705, 3.684, 11.425], [7.954, 1.257, 10.102], [8.797, 4.752, 7.607], [5.701, 7.274, 13.419], [0.912, 5.808, 9.935], [2.145, 7.383, 8.037], [10.11, 0.345, 8.729], [6.415, 4.69, 10.901], [1.812, 9.644, 12.194], [3.59, 3.304, 9.869], [0.971, 0.713, 7.967], [4.201, 2.12, 5.971], [4.209, 0.537, 5.609], [8.827, 8.846, 6.062], [3.984, 2.533, 12.5], [8.649, 0.007, 9.346], [0.707, 1.694, 6.684], [6.186, 9.282, 6.042], [2.077, 8.446, 6.804], [9.853, 7.606, 6.372], [4.667, 9.713, 6.43], [4.197, 1.418, 13.676], [4.967, 0.768, 10.444], [0.921, 7.825, 14.542], [6.597, 4.569, 9.279], [0.854, 7.152, 9.002], [1.163, 6.294, 14.219], [7.365, 2.613, 7.676], [4.9, 4.762, 11.448], [4.688, 10.034, 8.018], [5.578, 9.023, 10.659], [2.502, 7.146, 11.527], [0.773, 8.365, 10.071], [4.631, 0.005, 12.953], [10.065, 7.369, 7.999], [2.804, 2.816, 5.398], [7.881, 3.848, 8.594], [7.07, 10.487, 12.353], [8.403, 2.563, 10.965], [1.689, 9.894, 7.409], [1.978, 3.761, 7.675], [0.504, 5.804, 12.723], [7.09, 6.066, 11.359], [3.549, 8.567, 6.129], [7.71, 10.076, 8.066], [5.607, 10.341, 11.674], [1.564, 5.816, 11.446], [2.926, 2.761, 8.544], [8.186, 3.61, 5.38], [1.425, 3.113, 6.29], [3.132, 9.282, 9.937], [8.392, 9.506, 12.185], [8.391, 3.162, 14.968], [7.101, 6.779, 12.823], [9.466, 2.367, 12.117], [7.08, 3.337, 11.551], [2.078, 8.669, 10.998], [9.304, 6.249, 5.636], [7.235, 2.443, 6.054], [7.643, 9.903, 6.455], [7.726, 0.898, 5.764], [8.951, 3.515, 9.763], [2.289, 4.402, 11.752], [0.268, 4.088, 5.719], [0.856, 7.983, 5.821], [8.277, 4.945, 22.568], [6.97, 8.055, 18.112], [1.733, 3.192, 22.192], [1.792, 1.134, 18.368], [8.275, 1.446, 22.564], [0.261, 10.193, 20.806], [9.648, 8.442, 21.093], [4.24, 1.487, 18.963], [3.938, 0.112, 16.688], [0.259, 3.194, 20.805], [2.155, 6.906, 18.587], [5.297, 1.861, 14.784], [9.303, 4.656, 18.889], [2.984, 10.2, 20.609], [0.21, 6.794, 17.794], [1.734, 10.193, 22.194], [1.734, 6.692, 22.188], [6.984, 6.692, 22.196], [0.203, 1.682, 14.822], [7.489, 3.529, 18.698], [4.4, 8.445, 21.09], [3.326, 10.15, 18.474], [3.028, 8.445, 22.56], [7.758, 10.297, 18.287], [5.277, 6.597, 18.106], [6.757, 0.251, 16.505], [6.98, 3.192, 22.192], [4.322, 8.351, 18.991], [5.329, 1.648, 16.878], [0.07, 4.879, 17.193], [0.585, 1.444, 22.62], [0.975, 3.096, 17.1], [3.028, 4.942, 22.558], [9.647, 1.443, 21.093], [8.523, 6.833, 18.445], [5.836, 8.447, 22.62], [5.51, 3.192, 20.802], [9.378, 8.688, 18.966], [9.146, 10.253, 16.809], [9.306, 10.16, 13.364], [0.222, 10.202, 18.118], [2.986, 6.694, 20.604], [8.597, 5.642, 16.694], [5.512, 6.695, 20.806], [4.395, 1.442, 21.092], [0.587, 4.946, 22.618], [6.542, 3.401, 16.905], [8.235, 10.193, 20.609], [6.983, 10.193, 22.192], [9.646, 4.943, 21.093], [8.278, 8.443, 22.566], [2.666, 3.191, 18.499], [0.587, 8.44, 22.619], [1.886, 1.548, 16.083], [7.268, 4.8, 15.531], [3.525, 2.803, 16.763], [5.738, 6.087, 16.175], [6.846, 5.423, 18.764], [4.199, 5.016, 18.954], [8.234, 6.693, 20.61], [0.262, 6.692, 20.798], [5.835, 4.943, 22.617], [6.826, 1.587, 18.659], [9.457, 1.102, 18.956], [4.399, 4.943, 21.088], [5.834, 1.442, 22.619], [2.981, 3.189, 20.605], [3.026, 1.445, 22.568], [1.608, 4.929, 18.627], [8.232, 3.197, 20.608], [2.726, 5.921, 14.221], [5.514, 10.194, 20.8], [1.69, 8.874, 18.695], [8.363, 0.915, 15.032], [1.208, 10.198, 16.328], [10.146, 3.53, 13.735], [8.145, 8.002, 12.665], [0.399, 5.181, 15.187], [3.405, 6.939, 17.076], [0.882, 9.924, 14.031], [2.729, 1.126, 14.305], [4.222, 7.153, 14.911]]}, "structure_after_r2SCAN": {"cell_angstrom": [10.5, 10.5, 28.0], "elements": "O O O Si O O Si Si O O O O O O Si O O Si Si O O O Si O O Si Si Si Si O O O Si Si O O O O O O O O O Si O Si O O O O O O Si Si Si O Si O Si O Si O O Si O Si Si O O O O O O O Hf O O O Hf O O O Hf O O O O Hf Hf Hf O Hf Hf Hf O Hf Hf O Hf O Hf Hf O O O Hf Hf O O O O O Hf O O O Hf O O O Hf Hf O Hf O Hf Hf O O O O O O O O O Hf O O O O O O O O Sm O Gd O O O Sm O Gd", "tags": "0010101110110011100001100000111101010111100011001100110001111111000011002121222112111212221121211121112122122111121222122221211111122211222212121111111111", "positions_angstrom": [[1.993, 1.491, 8.974], [4.124, 2.274, 7.577], [8.788, 9.474, 10.596], [9.264, 4.665, 6.053], [8.077, 5.554, 13.669], [5.684, 2.677, 5.546], [4.574, 9.921, 9.608], [3.689, 3.833, 11.376], [7.935, 1.244, 10.114], [8.797, 4.752, 7.607], [5.854, 6.827, 13.587], [0.899, 5.839, 9.961], [2.145, 7.383, 8.037], [10.11, 0.345, 8.729], [6.318, 4.761, 10.758], [1.855, 9.805, 12.075], [3.562, 3.329, 9.866], [0.971, 0.713, 7.967], [4.201, 2.12, 5.971], [4.209, 0.537, 5.609], [8.827, 8.846, 6.062], [4.078, 2.737, 12.465], [8.647, 0.01, 9.337], [0.707, 1.694, 6.684], [6.186, 9.282, 6.042], [2.077, 8.446, 6.804], [9.853, 7.606, 6.372], [4.667, 9.713, 6.43], [4.248, 1.649, 13.659], [4.982, 0.827, 10.403], [1.56, 7.999, 14.47], [6.578, 4.643, 9.157], [0.854, 7.152, 9.002], [1.294, 6.439, 14.21], [7.365, 2.613, 7.676], [4.808, 4.993, 11.262], [4.688, 10.034, 8.018], [5.53, 9.078, 10.733], [2.562, 7.248, 11.499], [0.771, 8.38, 10.062], [4.661, 0.205, 12.968], [10.065, 7.369, 7.999], [2.804, 2.816, 5.398], [7.881, 3.848, 8.594], [7.07, 10.528, 12.369], [8.191, 2.567, 11.016], [1.689, 9.894, 7.409], [1.978, 3.761, 7.675], [0.562, 6.046, 12.725], [7.175, 6.019, 11.276], [3.549, 8.567, 6.129], [7.71, 10.076, 8.066], [5.6, 10.448, 11.673], [1.598, 5.933, 11.44], [2.926, 2.761, 8.544], [8.186, 3.61, 5.38], [1.425, 3.113, 6.29], [3.127, 9.32, 9.856], [8.39, 9.532, 12.174], [8.315, 3.488, 15.184], [7.246, 6.657, 12.764], [9.014, 2.439, 12.362], [6.788, 3.324, 11.389], [2.089, 8.751, 10.942], [9.304, 6.249, 5.636], [7.235, 2.443, 6.054], [7.643, 9.903, 6.455], [7.726, 0.898, 5.764], [8.851, 3.525, 9.858], [2.265, 4.498, 11.745], [0.268, 4.088, 5.719], [0.856, 7.983, 5.821], [8.123, 5.381, 22.447], [6.829, 8.447, 18.043], [1.579, 3.628, 22.071], [1.666, 1.583, 18.245], [8.121, 1.882, 22.443], [0.107, 10.629, 20.686], [9.494, 8.878, 20.972], [4.114, 1.92, 18.864], [3.878, 0.531, 16.639], [0.105, 3.63, 20.684], [1.973, 7.36, 18.48], [5.398, 2.12, 14.709], [9.172, 5.104, 18.812], [2.83, 10.636, 20.488], [0.043, 7.217, 17.672], [1.58, 10.629, 22.073], [1.58, 7.128, 22.067], [6.83, 7.128, 22.075], [0.246, 2.134, 14.664], [7.376, 3.962, 18.57], [4.246, 8.881, 20.969], [3.16, 10.592, 18.37], [2.874, 8.881, 22.439], [7.655, 10.701, 18.198], [5.143, 7.013, 18.072], [6.612, 0.579, 16.489], [6.826, 3.628, 22.072], [4.152, 8.786, 18.89], [5.243, 2.034, 16.863], [-0.065, 5.28, 17.149], [0.431, 1.88, 22.499], [0.954, 3.577, 16.983], [2.874, 5.378, 22.438], [9.493, 1.879, 20.972], [8.379, 7.253, 18.342], [5.682, 8.883, 22.5], [5.356, 3.628, 20.681], [9.232, 9.118, 18.862], [9.033, 10.673, 16.71], [9.331, 10.181, 13.318], [0.096, 10.658, 18.016], [2.832, 7.13, 20.483], [8.404, 6.007, 16.616], [5.358, 7.131, 20.685], [4.241, 1.878, 20.972], [0.433, 5.382, 22.497], [6.348, 3.855, 16.821], [8.081, 10.629, 20.488], [6.829, 10.629, 22.072], [9.492, 5.379, 20.972], [8.124, 8.879, 22.445], [2.606, 3.678, 18.365], [0.433, 8.876, 22.498], [1.796, 2.0, 15.967], [7.094, 5.18, 15.443], [3.47, 3.199, 16.644], [5.625, 6.447, 16.225], [6.71, 5.826, 18.721], [4.069, 5.378, 18.861], [8.08, 7.129, 20.489], [0.108, 7.128, 20.678], [5.682, 5.379, 22.496], [6.709, 2.02, 18.538], [9.329, 1.549, 18.857], [4.245, 5.379, 20.967], [5.68, 1.878, 22.498], [2.827, 3.625, 20.484], [2.872, 1.881, 22.447], [1.474, 5.38, 18.536], [8.078, 3.633, 20.488], [2.744, 5.721, 14.272], [5.36, 10.63, 20.679], [1.527, 9.312, 18.6], [8.108, 1.228, 14.812], [1.149, 10.628, 16.277], [9.877, 3.97, 13.691], [8.077, 8.036, 12.65], [0.263, 5.634, 15.177], [3.27, 7.296, 17.014], [0.969, 10.192, 13.981], [2.783, 1.399, 14.29], [4.05, 7.278, 14.818]]}, "notes_on_the_results": {"known_limit": "Where our DFT code holds a lanthanide's 4f shell in the core, it uses pslibrary's PAW files with an added f projector. That projector was set by agreement with VASP, so a repeat in VASP isn't wholly independent. "}, "run_times": ["melt and quench of 2 cells with the learned potential PET-MAD, 64 runs (154 atoms): 2,703 to 4,880 s each on 4 vCPUs (AMD EPYC).", "r²SCAN relaxation in VASP, 128 runs (154 atoms): 825 to 3,685 s each on 16 vCPUs (AMD EPYC, Intel Xeon).", "HSE06 single point in VASP, 4 runs (154 atoms): 1,452 to 1,565 s each on 16 vCPUs (AMD EPYC)."]}